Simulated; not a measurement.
{"material": "amorphous SiO₂/largely crystalline HfO₂ with an oxide layer of 75% P and 25% Pa", "family": "dipole layers between amorphous silica and largely crystalline hafnia", "design": {"dopant": "P", "codopant": "Pa", "share": 25}, "added_cations_1e14_per_cm2": {"P": 5.44, "Pa": 1.81}, "method": "Learned potentials made this structure. NEP89 quenched the two films, and PET-MAD relaxed them, and then, with every mass set to 25 u, melted the middle of the stack at 5000 K, held it at 3200 K for 4.5 ps, cooled it to 1400 K in 9 ps and then to 100 K, and relaxed it. r²SCAN at 500 eV (PAW, Γ point, dipole correction) then relaxed it for up to 12 steps, towards 0.12 eV/Å. Atoms tagged 0 stayed where the potentials put them, and those tagged 2 moved as one body. The undoped stacks' and crystalline oxides' values were calculated beforehand in the DFT code, with the same PAW files. A threshold shift is the vacuum step of a blank, which is the same stack with a layer of HfO₂, less this stack's. In trials with P alone, no chain of bonds joined the silica to the hafnia in 3 of 16 cells. The shift of such a cell is that of two separate faces with the oxide between them, and not of a bonded gate stack.", "check_against_measurements": "This method missed its check: for six elements, differences between mean shifts were 0.32 V off, where 0.25 was allowed and predicting no change gives 0.44. That supports a large change's direction, and not its size. The other quantities are unchecked. No measured shift was compared for P. No measured shift was compared for Pa.", "limits": "There is no silicon channel, gate metal or fixed charge, and the layer was put at the interface by hand. The potentials have no explicit long-range electrostatics. PET-MAD's energies favour large dipoles more than r²SCAN's do, so it probably exaggerates differences between layers. The slab's free faces can set its gap. The melt's height is fixed by an assumed volume for each oxide, which the added thickness mostly repeats.", "note": "This is one small glass. Its step scatters from glass to glass by 0.6 to 1.2 V, depending on the layer, so only the mean of many is a prediction. A state's shares are as the DFT code divides it among the atoms, and another division would give other shares.", "zero_of_the_shifts": "The blank only adds HfO₂ to HfO₂, which should shift nothing, yet its vacuum step lies 0.26 ± 0.05 V from that of the stack with no layer, for an unknown cause. So the zero of these shifts is unsure by about that much, and those from the blank were mostly more negative than the measured ones.", "threshold_shift_of_all_cells_V": {"mean": -0.594, "standard_error": 0.094, "cells": 126, "mean_from_the_stack_with_no_layer": -0.326}, "r2SCAN": {"vacuum_step_hafnia_less_silica_eV": -2.242, "slab_gap_eV": 1.982, "highest_filled_state_shares": {"O": 0.96, "Si": 0.04, "Hf": 0.0, "P": 0.0, "Pa": 0.0}, "lowest_empty_state_shares": {"O": 0.12, "Si": 0.0, "Hf": 0.01, "P": 0.0, "Pa": 0.87}, "threshold_shift_V": 0.976, "largest_force_left_eV_per_angstrom": 0.36, "dopants": {"P": {"effective_coordination_number": 3.79, "oxygen_bond_angstrom": 1.53, "share_of_its_oxygens_on_Si": 0.22, "share_of_its_oxygens_on_Hf": 0.52}, "Pa": {"effective_coordination_number": 4.58, "oxygen_bond_angstrom": 2.12, "share_of_its_oxygens_on_Si": 0.0, "share_of_its_oxygens_on_Hf": 0.9}}, "Si_O_Si_bridges": 46, "oxygens_on_one_Si": 5, "O_O_bonds": 0}, "structure_from_the_learned_potentials": {"cell_angstrom": [10.5, 10.5, 30.0], "elements": "O O Si O O O O O O Si Si O Si Si Si O O O Si O O O Si O O O Si Si O O Si O O O Si O Si O O Si O O O O O Si O Si O Si Si O O Si Si Si O O O O O Si O O O O Si Si O O O O Hf O O Hf Hf O O Hf O O O Hf O O O O O O O O O Hf O O O Hf Hf O O Hf O Hf O O Hf O Hf O Hf O O O Hf O Hf Hf O O O O O Hf Hf O Hf Hf Hf Hf O O O O O O Hf O O O O Hf O O O O O O O O O O O O P P O O O O O Pa P O P O O P O Pa O P", "tags": "0111101110000010111110111110000101101110001000100110001101101110110101012112212111112221121122221122211112222121211112222211211211111122112222221111111111111111111111111111", "positions_angstrom": [[4.499, 5.243, 7.969], [1.721, 2.473, 9.849], [4.884, 4.266, 11.624], [0.342, 4.968, 16.222], [2.595, 8.378, 11.643], [5.368, 9.921, 7.799], [6.31, 4.503, 12.578], [9.004, 0.358, 9.924], [10.164, 6.068, 10.638], [0.792, 3.009, 8.619], [7.914, 2.068, 6.345], [8.447, 5.785, 8.478], [2.76, 0.124, 5.605], [0.438, 2.083, 5.834], [8.782, 6.558, 9.869], [2.792, 8.955, 5.191], [1.205, 5.216, 12.691], [8.895, 8.148, 9.504], [10.299, 5.828, 12.258], [7.671, 6.389, 11.038], [0.055, 9.193, 11.177], [0.823, 3.657, 5.45], [3.886, 8.422, 10.662], [6.015, 0.939, 9.795], [7.861, 9.163, 11.631], [7.746, 2.398, 11.02], [1.429, 1.934, 11.384], [3.788, 9.513, 7.992], [1.086, 4.467, 7.9], [6.609, 2.054, 5.34], [2.963, 7.455, 6.022], [4.137, 7.057, 9.876], [4.731, 3.863, 5.715], [5.026, 2.638, 11.485], [4.393, 5.481, 9.567], [4.02, 1.155, 5.186], [2.387, 4.23, 13.204], [9.08, 9.312, 14.082], [5.231, 8.796, 11.471], [8.201, 5.135, 7.021], [9.337, 1.757, 5.592], [6.716, 5.608, 6.452], [10.312, 1.921, 11.587], [8.079, 3.522, 7.049], [2.84, 0.066, 7.224], [6.01, 0.874, 8.214], [5.736, 4.957, 10.295], [5.057, 2.26, 5.872], [9.622, 5.495, 6.251], [9.176, 1.915, 10.43], [6.275, 1.699, 11.207], [3.342, 8.028, 7.499], [1.396, 0.926, 5.144], [5.08, 5.308, 6.44], [1.429, 9.448, 11.978], [7.5, 5.513, 12.394], [7.493, 1.018, 7.535], [1.97, 0.424, 11.637], [3.904, 4.672, 12.954], [1.676, 6.366, 6.039], [3.456, 4.59, 10.536], [6.433, 9.479, 12.295], [9.764, 2.926, 9.285], [4.261, 6.503, 5.641], [3.524, 9.57, 9.576], [9.0, 4.947, 12.717], [0.707, 5.04, 6.388], [9.07, 9.371, 10.568], [0.707, 1.94, 7.416], [2.091, 2.789, 12.564], [5.08, 1.998, 7.485], [6.285, 0.57, 12.375], [9.08, 4.729, 23.317], [5.477, 10.255, 21.148], [5.486, 7.562, 20.877], [3.829, 2.142, 24.422], [7.329, 2.143, 24.424], [3.777, 5.195, 19.176], [5.578, 6.092, 24.797], [2.07, 9.057, 19.502], [2.206, 10.264, 21.199], [3.743, 7.774, 19.129], [9.193, 7.524, 20.797], [9.292, 9.138, 19.433], [0.325, 8.866, 23.041], [9.081, 3.287, 24.846], [3.828, 8.865, 23.038], [8.701, 8.45, 17.593], [0.428, 7.81, 18.929], [3.832, 6.143, 22.838], [3.705, 10.418, 19.121], [0.39, 5.254, 18.996], [7.323, 8.864, 23.039], [9.073, 9.978, 23.324], [7.326, 6.145, 22.838], [9.074, 0.843, 24.796], [2.052, 4.982, 21.108], [0.386, 6.397, 20.714], [5.576, 9.981, 23.327], [7.333, 3.615, 23.03], [2.078, 3.284, 24.84], [0.287, 1.26, 20.759], [5.437, 4.609, 17.386], [5.543, 3.866, 19.434], [9.296, 4.965, 21.146], [0.329, 6.146, 22.837], [5.581, 4.731, 23.315], [5.577, 0.846, 24.803], [0.325, 7.388, 24.427], [9.101, 10.304, 21.219], [3.827, 7.389, 24.427], [6.407, 7.293, 17.968], [9.072, 8.533, 24.851], [5.436, 5.013, 21.159], [0.238, 6.758, 17.051], [2.027, 7.567, 20.989], [7.289, 6.712, 20.816], [0.327, 2.142, 24.421], [2.076, 6.089, 24.793], [3.831, 3.613, 23.028], [2.077, 0.843, 24.794], [0.324, 0.894, 22.837], [8.59, 6.092, 17.192], [7.274, 0.884, 20.708], [7.323, 7.389, 24.428], [5.81, 2.315, 20.824], [2.139, 3.74, 19.419], [2.076, 9.976, 23.322], [5.436, 8.999, 19.232], [3.781, 6.46, 20.768], [3.668, 1.081, 16.72], [3.881, 2.691, 19.276], [2.075, 2.279, 20.928], [0.444, 10.348, 19.373], [3.834, 0.894, 22.84], [2.076, 8.532, 24.849], [3.892, 1.232, 20.744], [0.352, 2.684, 19.166], [7.324, 0.895, 22.84], [0.329, 3.614, 23.026], [5.574, 8.536, 24.856], [2.08, 4.728, 23.315], [9.077, 6.091, 24.795], [5.579, 3.289, 24.842], [2.398, 4.058, 17.302], [5.139, 6.889, 15.105], [7.211, 6.643, 13.598], [7.331, 5.145, 19.481], [2.288, 6.756, 16.893], [2.302, 4.204, 14.88], [6.164, 0.512, 18.818], [0.12, 7.818, 15.428], [7.25, 0.934, 16.468], [7.221, 2.673, 18.441], [7.716, 7.35, 17.169], [3.588, 10.275, 17.35], [8.493, 0.596, 18.772], [0.726, 2.489, 16.124], [7.338, 8.783, 19.893], [6.181, 8.86, 13.832], [7.371, 7.799, 15.714], [4.057, 5.922, 16.995], [10.261, 8.458, 14.051], [2.27, 9.494, 17.44], [7.283, 1.14, 17.897], [8.884, 2.325, 20.766], [10.128, 7.238, 13.066], [1.376, 3.794, 16.109], [4.777, 9.287, 17.233], [9.09, 3.874, 19.241], [1.08, 9.186, 13.569], [6.383, 7.508, 14.525]]}, "structure_after_r2SCAN": {"cell_angstrom": [10.5, 10.5, 30.0], "elements": "O O Si O O O O O O Si Si O Si Si Si O O O Si O O O Si O O O Si Si O O Si O O O Si O Si O O Si O O O O O Si O Si O Si Si O O Si Si Si O O O O O Si O O O O Si Si O O O O Hf O O Hf Hf O O Hf O O O Hf O O O O O O O O O Hf O O O Hf Hf O O Hf O Hf O O Hf O Hf O Hf O O O Hf O Hf Hf O O O O O Hf Hf O Hf Hf Hf Hf O O O O O O Hf O O O O Hf O O O O O O O O O O O O P P O O O O O Pa P O P O O P O Pa O P", "tags": "0111101110000010111110111110000101101110001000100110001101101110110101012112212111112221121122221122211112222121211112222211211211111122112222221111111111111111111111111111", "positions_angstrom": [[4.499, 5.243, 7.969], [1.808, 2.534, 9.791], [5.153, 4.357, 11.63], [0.518, 4.95, 16.207], [2.776, 8.443, 11.692], [5.368, 9.921, 7.799], [6.568, 4.65, 12.571], [9.152, 0.422, 9.806], [10.358, 6.165, 10.436], [0.792, 3.009, 8.619], [7.914, 2.068, 6.345], [8.447, 5.785, 8.478], [2.76, 0.124, 5.605], [0.438, 2.083, 5.834], [8.923, 6.631, 9.76], [2.792, 8.955, 5.191], [1.508, 5.41, 12.42], [9.041, 8.207, 9.356], [10.556, 5.952, 12.039], [7.888, 6.486, 11.008], [0.282, 9.273, 10.961], [0.823, 3.657, 5.45], [4.014, 8.43, 10.641], [6.045, 0.996, 9.795], [8.079, 9.234, 11.504], [7.874, 2.375, 11.052], [1.567, 1.983, 11.314], [3.788, 9.513, 7.992], [1.086, 4.467, 7.9], [6.609, 2.054, 5.34], [2.963, 7.455, 6.022], [4.155, 7.044, 9.873], [4.731, 3.863, 5.715], [5.246, 2.73, 11.587], [4.484, 5.489, 9.57], [4.02, 1.155, 5.186], [2.598, 4.356, 12.956], [9.193, 9.249, 14.051], [5.434, 8.767, 11.336], [8.201, 5.135, 7.021], [9.337, 1.757, 5.592], [6.716, 5.608, 6.452], [10.46, 1.903, 11.562], [8.079, 3.522, 7.049], [2.84, 0.066, 7.224], [6.01, 0.874, 8.214], [5.888, 5.056, 10.263], [5.057, 2.26, 5.872], [9.622, 5.495, 6.251], [9.292, 1.928, 10.431], [6.396, 1.71, 11.207], [3.342, 8.028, 7.499], [1.396, 0.926, 5.144], [5.08, 5.308, 6.44], [1.604, 9.549, 11.846], [7.82, 5.576, 12.343], [7.493, 1.018, 7.535], [2.187, 0.511, 11.54], [4.163, 4.763, 13.002], [1.676, 6.366, 6.039], [3.647, 4.584, 10.631], [6.632, 9.481, 12.143], [9.805, 2.995, 9.318], [4.261, 6.503, 5.641], [3.564, 9.567, 9.58], [9.331, 4.993, 12.551], [0.707, 5.04, 6.388], [9.266, 9.427, 10.409], [0.707, 1.94, 7.416], [2.244, 2.894, 12.446], [5.08, 1.998, 7.485], [6.392, 0.546, 12.328], [9.644, 5.233, 22.875], [5.96, 10.764, 20.715], [6.07, 8.075, 20.528], [4.393, 2.646, 23.981], [7.893, 2.647, 23.983], [4.297, 5.629, 18.588], [6.142, 6.596, 24.356], [2.637, 9.53, 19.024], [2.76, 10.758, 20.741], [4.326, 8.351, 18.834], [9.652, 7.968, 20.182], [9.842, 9.688, 18.934], [0.889, 9.37, 22.599], [9.646, 3.791, 24.405], [4.392, 9.369, 22.596], [9.065, 9.07, 17.155], [0.976, 8.278, 18.416], [4.397, 6.647, 22.397], [4.243, 10.944, 18.638], [1.057, 5.716, 18.65], [7.887, 9.368, 22.598], [9.637, 10.482, 22.882], [7.891, 6.649, 22.397], [9.638, 1.347, 24.355], [2.653, 5.506, 20.716], [0.916, 6.914, 20.3], [6.14, 10.486, 22.886], [7.897, 4.119, 22.589], [2.642, 3.789, 24.399], [0.85, 1.717, 20.328], [5.938, 4.648, 16.86], [6.085, 4.275, 18.994], [9.897, 5.423, 20.709], [0.893, 6.65, 22.396], [6.145, 5.235, 22.874], [6.141, 1.35, 24.362], [0.89, 7.892, 23.986], [9.755, 10.795, 20.784], [4.391, 7.893, 23.985], [7.168, 7.709, 18.122], [9.637, 9.037, 24.41], [5.959, 5.523, 20.682], [0.916, 6.91, 16.807], [2.542, 8.057, 20.53], [7.767, 7.145, 20.321], [0.891, 2.646, 23.979], [2.64, 6.594, 24.352], [4.395, 4.118, 22.587], [2.641, 1.347, 24.352], [0.889, 1.398, 22.396], [9.228, 6.595, 17.156], [7.851, 1.287, 20.255], [7.887, 7.893, 23.986], [6.369, 2.775, 20.363], [2.684, 4.2, 19.103], [2.64, 10.481, 22.88], [6.0, 9.546, 18.87], [4.338, 6.923, 20.263], [4.239, 1.472, 16.174], [4.396, 3.142, 18.872], [2.622, 2.782, 20.584], [1.015, 10.838, 18.897], [4.399, 1.398, 22.398], [2.641, 9.036, 24.408], [4.428, 1.702, 20.313], [0.897, 3.159, 18.81], [7.888, 1.399, 22.399], [0.893, 4.119, 22.585], [6.138, 9.04, 24.414], [2.645, 5.233, 22.874], [9.641, 6.596, 24.354], [6.144, 3.793, 24.4], [2.672, 3.988, 16.962], [5.474, 6.876, 14.84], [7.704, 6.663, 13.618], [7.878, 5.448, 19.14], [2.845, 6.711, 16.351], [2.401, 4.347, 14.651], [6.721, 1.067, 18.338], [0.48, 7.858, 15.183], [7.842, 1.529, 15.994], [7.826, 3.18, 18.003], [8.273, 7.783, 17.054], [4.213, 10.703, 16.888], [9.088, 1.131, 18.281], [0.922, 2.481, 15.742], [7.904, 9.66, 19.605], [6.48, 8.836, 13.671], [7.537, 7.869, 15.697], [4.333, 5.392, 16.101], [10.448, 8.534, 13.889], [2.924, 9.864, 16.957], [7.857, 1.659, 17.432], [9.432, 2.78, 20.335], [10.383, 7.364, 12.835], [1.513, 3.794, 15.87], [5.451, 9.774, 16.857], [9.637, 4.312, 18.839], [1.146, 9.417, 13.412], [6.753, 7.539, 14.402]]}, "run_times": ["melt and quench of 2 cells with the learned potential PET-MAD, 64 runs (172 atoms): 2,131 to 17,304 s each on 4 vCPUs (AMD EPYC, Intel Xeon).", "r²SCAN relaxation, 128 runs (172 atoms): 285 to 2,963 s each on 16 vCPUs (AMD EPYC, Intel Xeon).", "HSE06 single point, 4 runs (172 atoms): 396 to 627 s each on 16 vCPUs (AMD EPYC)."]}